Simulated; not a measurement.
{"series": "CH3OH* + O* → CH3O* + OH* on Ru(10-15)", "what_changes": "the layer that covers the face", "about": "These values are gathered from the members' own records, and the series may have further members that aren't given here. A pair of members is compared in the methods that have both. The methods disagree on it if two put it in opposite orders, each by more than any stated margin, and it's otherwise too close to tell if one is within that margin. Signs are counted likewise. A percentage is null where the mean size is within the margin. Agreement between methods doesn't show that they're right.", "quantities": [{"quantity": "the top above the reactants, in eV", "methods_and_checks": ["Plane-wave PAW DFT. rev-vdW-DF2 made the structures and vibrations, from starts that learned potentials proposed, and r²SCAN+rVV10, optB88-vdW and RPBE are single points on those structures. optB88-vdW is close kin to rev-vdW-DF2, so their agreement shows little. RPBE has no dispersion, so it binds large fragments too weakly, to the slab and to each other. A star marks what is adsorbed. Energies are electronic, with no zero-point energy unless they say so. PET-MAD ran with D3 dispersion. A covered cell keeps its whole layer, and no barrier to getting through that is counted. Against 15 barriers of small molecules on Ru, Rh, Ir and NiAl, derived from measurements (three are those of functionals that match molecular beams, one of them RPBE), the mean absolute error was 0.41 eV (46% of the mean size) in rev-vdW-DF2, 0.50 (55%) in r²SCAN+rVV10, 0.35 (39%) in optB88-vdW and 0.16 (18%) in RPBE. On average rev-vdW-DF2 put the 7 from the gas 0.56 eV (77%) too low, the 5 splittings on the surface 0.29 eV (31%) too low and the 3 recombinations 0.28 eV (22%) too high. In rev-vdW-DF2, 29 differences between them of over 0.2 eV (0.87 on average) were 58% off, and 86% had the right sign. So rev-vdW-DF2 missed our pass mark (0.2 eV and 25%, with differences under 50% off and 85% right in sign). RPBE met it. Trends between faces are barely tested. No measured case had a halogen, a precursor or a large ligand, or was on Mo or a silicide. That check is of clean faces. Among spectators only two values were checked, water's binding among O on Ru and CO's barrier to burning among O on Rh (with 0.44 of a layer, against the measured 0.5), and the mean absolute error was 0.18 eV (20% of the mean size) in rev-vdW-DF2, 0.33 (37%) in r²SCAN+rVV10, 0.18 (21%) in optB88-vdW and 0.27 (30%) in RPBE. These are too few for a pass."], "members": [{"member": "none", "rev-vdW-DF2": 0.45, "r²SCAN+rVV10": 0.48, "optB88-vdW": 0.45, "RPBE": 0.65}, {"member": "O*, 12 in the cell, or 8.9 a nm²", "note": "Its own record lists doubts. ", "rev-vdW-DF2": -0.09, "r²SCAN+rVV10": 0.05, "optB88-vdW": -0.11, "RPBE": -0.12}], "agreement": {"margin": 0.05, "all methods but RPBE": {"on_each_member's_sign": {"agree": 1, "disagree": 0, "too_close_to_tell": 1}, "on_each_pair's_order": {"agree": 1, "disagree": 0}}, "all methods": {"on_each_member's_sign": {"agree": 1, "disagree": 0, "too_close_to_tell": 1}, "on_each_pair's_order": {"agree": 1, "disagree": 0}}, "r²SCAN+rVV10 against rev-vdW-DF2": {"on_each_member's_sign": {"agree": 1, "disagree": 0, "too_close_to_tell": 1}, "on_each_pair's_order": {"agree": 1, "disagree": 0}, "mean_difference": 0.085, "mean_absolute_difference_as_percent_of_the_mean_size": 31.5, "mean_absolute_difference_in_changes_between_members_as_percent_of_their_mean_size": 20.4}, "optB88-vdW against rev-vdW-DF2": {"on_each_member's_sign": {"agree": 2, "disagree": 0}, "on_each_pair's_order": {"agree": 1, "disagree": 0}, "mean_difference": -0.01, "mean_absolute_difference_as_percent_of_the_mean_size": 3.7, "mean_absolute_difference_in_changes_between_members_as_percent_of_their_mean_size": 3.7}, "RPBE against rev-vdW-DF2": {"on_each_member's_sign": {"agree": 2, "disagree": 0}, "on_each_pair's_order": {"agree": 1, "disagree": 0}, "mean_difference": 0.085, "mean_absolute_difference_as_percent_of_the_mean_size": 42.6, "mean_absolute_difference_in_changes_between_members_as_percent_of_their_mean_size": 42.6}}}]}